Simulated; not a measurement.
{"series": "H that leaves one passivated site, to end in a nearby bond (at H114, a dangling bond on Ge, backed by two Ge and one O) in a stack of Al₂O₃ on Ge(001), by the charge", "what_changes": "the charge", "about": "These values are gathered from the members' own records, and the series may have further members that aren't given here. A pair of members is compared in the methods that have both. The methods disagree on it if two put it in opposite orders, each by more than any stated margin, and it's otherwise too close to tell if one is within that margin. Signs are counted likewise. A percentage is null where the mean size is within the margin. Agreement between methods doesn't show that they're right.", "quantities": [{"quantity": "the barrier from the start, in eV", "methods_and_checks": [{"for": ["no added charge"], "about": "Plane-wave PAW DFT, with waves that fade out about a cutoff of 510 eV and end at 561, the one k-point (¼, ¼, ¼) and 0.01 eV of Gaussian smearing. A learned potential proposed each route, and r²SCAN and HSE06 each relaxed its ends and its elastic band, unless a member's note says otherwise. The other hybrids are single points on HSE06's path, and the other functionals on r²SCAN's. Each member has its own lowest route, so the partner atoms can differ, as well as what the series changes. A route has a start and an end. Each is this route's own local minimum, with the reactants or the products side by side, and their lowest form can lie well under it. Against 10 measured activation energies of H₂'s reaction with dangling bonds and of the H's loss, with zero-point terms, HSE06 was 0.35 eV off on average (16% of their size). That missed our marks, but beat predicting no change between like cases. The others' mean misses were: HISS 0.36 eV (17%), r²SCAN 0.39 eV (18%). At the Si and Ge of a channel, its barriers counted from H₂ in the gas were on average 0.33 eV too low (21%), and its energies to free an H atom 0.48 eV too high (18%). Some of the measured barriers count from H₂ dissolved in the oxide, which could move that first error by 0.1 eV (6%) either way. Those are all in Si, SiGe, SiC or SiO₂, and no other material's, passivant's or step's energy was checked. "}, {"for": ["+1"], "about": "Plane-wave PAW DFT, with waves that fade out about a cutoff of 510 eV and end at 561, the one k-point (¼, ¼, ¼) and 0.01 eV of Gaussian smearing. A learned potential proposed each route, and r²SCAN and HSE06 each relaxed its ends and its elastic band, unless a member's note says otherwise. The other hybrids are single points on HSE06's path, and the other functionals on r²SCAN's. Each member has its own lowest route, so the partner atoms can differ, as well as what the series changes. A route has a start and an end. Each is this route's own local minimum, with the reactants or the products side by side, and their lowest form can lie well under it. Against 10 measured activation energies of H₂'s reaction with dangling bonds and of the H's loss, with zero-point terms, HSE06 was 0.35 eV off on average (16% of their size). That missed our marks, but beat predicting no change between like cases. The others' mean misses were: HISS 0.36 eV (17%), r²SCAN 0.39 eV (18%). At the Si and Ge of a channel, its barriers counted from H₂ in the gas were on average 0.33 eV too low (21%), and its energies to free an H atom 0.48 eV too high (18%). Some of the measured barriers count from H₂ dissolved in the oxide, which could move that first error by 0.1 eV (6%) either way. Those are all in Si, SiGe, SiC or SiO₂, and no other material's, passivant's or step's energy was checked. For Al₂O₃ on Ge(001), the HSE06 barrier for holes from Ge into amorphous Al₂O₃, as a mean over its interfaces, is 0.90 eV (28%) under one laboratory's measurement. "}], "members": [{"member": "no added charge", "note": "It breaks Ge4–H243 and Ge7–Ge15. It forms Ge7–H243 and Ge15–H243.", "HSE06": 1.89, "HISS": 2.22, "r²SCAN": 1.81, "RPBE": 1.45}, {"member": "+1", "note": "It breaks Ge4–H243 and Ge7–Ge15. It forms Ge7–H243 and Ge15–H243. The hybrids' values are single points on r²SCAN's path. In HSE06, HISS and r²SCAN throughout the step a carrier stays in the stack's own bands, or on atoms further from the site, so the reacting atoms have another charge than the cell's, and the energies have no correction."}]}, {"quantity": "the reverse barrier, in eV", "methods_and_checks": [{"for": ["no added charge"], "about": "Plane-wave PAW DFT, with waves that fade out about a cutoff of 510 eV and end at 561, the one k-point (¼, ¼, ¼) and 0.01 eV of Gaussian smearing. A learned potential proposed each route, and r²SCAN and HSE06 each relaxed its ends and its elastic band, unless a member's note says otherwise. The other hybrids are single points on HSE06's path, and the other functionals on r²SCAN's. Each member has its own lowest route, so the partner atoms can differ, as well as what the series changes. A route has a start and an end. Each is this route's own local minimum, with the reactants or the products side by side, and their lowest form can lie well under it. Against 10 measured activation energies of H₂'s reaction with dangling bonds and of the H's loss, with zero-point terms, HSE06 was 0.35 eV off on average (16% of their size). That missed our marks, but beat predicting no change between like cases. The others' mean misses were: HISS 0.36 eV (17%), r²SCAN 0.39 eV (18%). At the Si and Ge of a channel, its barriers counted from H₂ in the gas were on average 0.33 eV too low (21%), and its energies to free an H atom 0.48 eV too high (18%). Some of the measured barriers count from H₂ dissolved in the oxide, which could move that first error by 0.1 eV (6%) either way. Those are all in Si, SiGe, SiC or SiO₂, and no other material's, passivant's or step's energy was checked. "}, {"for": ["+1"], "about": "Plane-wave PAW DFT, with waves that fade out about a cutoff of 510 eV and end at 561, the one k-point (¼, ¼, ¼) and 0.01 eV of Gaussian smearing. A learned potential proposed each route, and r²SCAN and HSE06 each relaxed its ends and its elastic band, unless a member's note says otherwise. The other hybrids are single points on HSE06's path, and the other functionals on r²SCAN's. Each member has its own lowest route, so the partner atoms can differ, as well as what the series changes. A route has a start and an end. Each is this route's own local minimum, with the reactants or the products side by side, and their lowest form can lie well under it. Against 10 measured activation energies of H₂'s reaction with dangling bonds and of the H's loss, with zero-point terms, HSE06 was 0.35 eV off on average (16% of their size). That missed our marks, but beat predicting no change between like cases. The others' mean misses were: HISS 0.36 eV (17%), r²SCAN 0.39 eV (18%). At the Si and Ge of a channel, its barriers counted from H₂ in the gas were on average 0.33 eV too low (21%), and its energies to free an H atom 0.48 eV too high (18%). Some of the measured barriers count from H₂ dissolved in the oxide, which could move that first error by 0.1 eV (6%) either way. Those are all in Si, SiGe, SiC or SiO₂, and no other material's, passivant's or step's energy was checked. For Al₂O₃ on Ge(001), the HSE06 barrier for holes from Ge into amorphous Al₂O₃, as a mean over its interfaces, is 0.90 eV (28%) under one laboratory's measurement. "}], "members": [{"member": "no added charge", "note": "It breaks Ge4–H243 and Ge7–Ge15. It forms Ge7–H243 and Ge15–H243.", "HSE06": 0.42, "HISS": 0.48, "r²SCAN": 0.4, "RPBE": 0.36}, {"member": "+1", "note": "It breaks Ge4–H243 and Ge7–Ge15. It forms Ge7–H243 and Ge15–H243. The hybrids' values are single points on r²SCAN's path. In HSE06, HISS and r²SCAN throughout the step a carrier stays in the stack's own bands, or on atoms further from the site, so the reacting atoms have another charge than the cell's, and the energies have no correction.", "HSE06": 0.39, "HISS": 0.45, "r²SCAN": 0.37}], "agreement": {"margin": 0.05, "all methods": {"on_each_member's_sign": {"agree": 2, "disagree": 0}, "on_each_pair's_order": {"agree": 0, "disagree": 0, "too_close_to_tell": 1}}, "HISS against HSE06": {"on_each_member's_sign": {"agree": 2, "disagree": 0}, "on_each_pair's_order": {"agree": 0, "disagree": 0, "too_close_to_tell": 1}, "mean_difference": 0.06, "mean_absolute_difference_as_percent_of_the_mean_size": 14.8, "mean_absolute_difference_in_changes_between_members_as_percent_of_their_mean_size": null}, "r²SCAN against HSE06": {"on_each_member's_sign": {"agree": 2, "disagree": 0}, "on_each_pair's_order": {"agree": 0, "disagree": 0, "too_close_to_tell": 1}, "mean_difference": -0.02, "mean_absolute_difference_as_percent_of_the_mean_size": 4.9, "mean_absolute_difference_in_changes_between_members_as_percent_of_their_mean_size": null}}}, {"quantity": "the reaction energy, in eV", "methods_and_checks": [{"for": ["no added charge"], "about": "Plane-wave PAW DFT, with waves that fade out about a cutoff of 510 eV and end at 561, the one k-point (¼, ¼, ¼) and 0.01 eV of Gaussian smearing. A learned potential proposed each route, and r²SCAN and HSE06 each relaxed its ends and its elastic band, unless a member's note says otherwise. The other hybrids are single points on HSE06's path, and the other functionals on r²SCAN's. Each member has its own lowest route, so the partner atoms can differ, as well as what the series changes. A route has a start and an end. Each is this route's own local minimum, with the reactants or the products side by side, and their lowest form can lie well under it. Against 10 measured activation energies of H₂'s reaction with dangling bonds and of the H's loss, with zero-point terms, HSE06 was 0.35 eV off on average (16% of their size). That missed our marks, but beat predicting no change between like cases. The others' mean misses were: HISS 0.36 eV (17%), r²SCAN 0.39 eV (18%). At the Si and Ge of a channel, its barriers counted from H₂ in the gas were on average 0.33 eV too low (21%), and its energies to free an H atom 0.48 eV too high (18%). Some of the measured barriers count from H₂ dissolved in the oxide, which could move that first error by 0.1 eV (6%) either way. Those are all in Si, SiGe, SiC or SiO₂, and no other material's, passivant's or step's energy was checked. "}, {"for": ["+1"], "about": "Plane-wave PAW DFT, with waves that fade out about a cutoff of 510 eV and end at 561, the one k-point (¼, ¼, ¼) and 0.01 eV of Gaussian smearing. A learned potential proposed each route, and r²SCAN and HSE06 each relaxed its ends and its elastic band, unless a member's note says otherwise. The other hybrids are single points on HSE06's path, and the other functionals on r²SCAN's. Each member has its own lowest route, so the partner atoms can differ, as well as what the series changes. A route has a start and an end. Each is this route's own local minimum, with the reactants or the products side by side, and their lowest form can lie well under it. Against 10 measured activation energies of H₂'s reaction with dangling bonds and of the H's loss, with zero-point terms, HSE06 was 0.35 eV off on average (16% of their size). That missed our marks, but beat predicting no change between like cases. The others' mean misses were: HISS 0.36 eV (17%), r²SCAN 0.39 eV (18%). At the Si and Ge of a channel, its barriers counted from H₂ in the gas were on average 0.33 eV too low (21%), and its energies to free an H atom 0.48 eV too high (18%). Some of the measured barriers count from H₂ dissolved in the oxide, which could move that first error by 0.1 eV (6%) either way. Those are all in Si, SiGe, SiC or SiO₂, and no other material's, passivant's or step's energy was checked. For Al₂O₃ on Ge(001), the HSE06 barrier for holes from Ge into amorphous Al₂O₃, as a mean over its interfaces, is 0.90 eV (28%) under one laboratory's measurement. "}], "members": [{"member": "no added charge", "note": "It breaks Ge4–H243 and Ge7–Ge15. It forms Ge7–H243 and Ge15–H243.", "HSE06": 1.48, "HISS": 1.75, "r²SCAN": 1.42, "RPBE": 1.09}, {"member": "+1", "note": "It breaks Ge4–H243 and Ge7–Ge15. It forms Ge7–H243 and Ge15–H243. The hybrids' values are single points on r²SCAN's path. In HSE06, HISS and r²SCAN throughout the step a carrier stays in the stack's own bands, or on atoms further from the site, so the reacting atoms have another charge than the cell's, and the energies have no correction.", "HSE06": 1.46, "HISS": 1.73, "r²SCAN": 1.41}], "agreement": {"margin": 0.05, "all methods": {"on_each_member's_sign": {"agree": 2, "disagree": 0}, "on_each_pair's_order": {"agree": 0, "disagree": 0, "too_close_to_tell": 1}}, "HISS against HSE06": {"on_each_member's_sign": {"agree": 2, "disagree": 0}, "on_each_pair's_order": {"agree": 0, "disagree": 0, "too_close_to_tell": 1}, "mean_difference": 0.27, "mean_absolute_difference_as_percent_of_the_mean_size": 18.4, "mean_absolute_difference_in_changes_between_members_as_percent_of_their_mean_size": null}, "r²SCAN against HSE06": {"on_each_member's_sign": {"agree": 2, "disagree": 0}, "on_each_pair's_order": {"agree": 0, "disagree": 0, "too_close_to_tell": 1}, "mean_difference": -0.055, "mean_absolute_difference_as_percent_of_the_mean_size": 3.7, "mean_absolute_difference_in_changes_between_members_as_percent_of_their_mean_size": null}}}]}